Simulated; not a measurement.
{"formula": "MnCr2SbO8", "space_group": "Cmmm", "property": "orbital make-up of the electronic states", "method": {"name": "r²SCAN+U (U = 1.7 eV on Mn and 1 eV on Cr), with Löwdin's projections of the states", "program": "our DFT code", "known_error": "In our tests on eleven compounds of Cr to Ni, VASP's U, which acts on other orbitals than our DFT code's, gave the d states 1 to 9 points more of the valence edge, in one made the lowest empty state another band's, and moved the d states' centre up by up to 0.4 eV and the anion's p down by up to 0.6 in the five where those were compared, while another choice of orbitals often changes a share by 10 to 60% of itself."}, "notes": ["Our DFT code projects the states on free atoms' orbitals, made orthogonal by Löwdin's method, and our own script averages over energy, so counts and shares are approximate.", "A shell's centre is the mean energy of the middle 80% of its filled states, over all its element's atoms, and its marks are the means around their 10% and 90% points. Its count includes its share of the bonds, so a formally empty shell has one too.", "What a shell has below the lowest energy that is counted, as in the 2s bands of N, O and F, is left out, so its count can be short.", "Energies are from the Fermi level, and states are counted down to −12 eV, or −17 for Sb 5s. A shell may have gaps between its marks, so its centre is a mean and needn't be a level. Weight in a distant band can pull a mark far out, and the centre too.", "The U lowers the filled states of the shell that it acts on and raises the empty ones, so these figures depend on its size.", "Densities of states are of both spins, and are converged to about 5%, except beside narrow peaks and in dips. Those at the Fermi level are averaged over about 0.1 eV, so beside a steep edge they take in its tail.", "The rest of the states lies in shells that aren't named, such as most elements' outer s, or in no orbital, as between the atoms. Most metals' empty p shells aren't projected on, so their neighbours' counts and shares take in part of that weight.", "These states are calculated without spin–orbit coupling, which would split Sb 5p.", "The remaining notes are on the crystal's structure and ground state.", "r²SCAN+U can choose the wrong magnetic order, or give one to a crystal that really has none."], "caution": "The crystal's structure or ground state is in some doubt; see the notes after the results.", "values": {"filled_shells": {"Mn 3d": {"electrons_per_atom": 4.8, "centre_eV": -4.8, "lower_mark_eV": -6.7, "upper_mark_eV": -2.1}, "Cr 3d": {"electrons_per_atom": 4.0, "centre_eV": -2.87, "lower_mark_eV": -6.0, "upper_mark_eV": -0.5}, "Sb 5s": {"electrons_per_atom": 0.7, "centre_eV": -9.1, "lower_mark_eV": -9.6, "upper_mark_eV": -5.7}, "Sb 5p": {"electrons_per_atom": 1.0, "centre_eV": -5.9, "lower_mark_eV": -7.1, "upper_mark_eV": -3.2}, "O 2p": {"electrons_per_atom": 5.0, "centre_eV": -3.79, "lower_mark_eV": -6.5, "upper_mark_eV": -1.5}}, "states_at_the_fermi_level_per_eV_per_atom": 0.17, "mean_states_per_eV_per_atom_in_ranges_from_the_fermi_level": {"−1.5 to 0 eV": 0.38, "−0.3 to 0 eV": 0.26, "0 to 0.3 eV": 0.17, "0 to 1.5 eV": 0.092}, "shares_at_the_fermi_level_percent": {"O 2p": 49, "Cr 3d": 45, "Mn 3d": 3, "the rest": 3}, "states_at_the_fermi_level_per_eV_per_atom_of_its_element": {"Mn 3d": 0.053, "Cr 3d": 0.45, "Sb 5s": 0.002, "Sb 5p": 0.006, "O 2p": 0.12}}, "structure": {"cell": {"a": 6.327, "b": 6.399, "c": 5.967}, "sites": [["Mn", "2a", 0, 0, 0], ["Cr", "4l", 0, 0.5, 0.2414], ["Sb", "2d", 0, 0, 0.5], ["O", "4g", 0.3016, 0, 0], ["O", "4h", 0.3088, 0, 0.5], ["O", "8n", 0, 0.1946, 0.2406]], "relaxed_in": "r²SCAN+U (U = 1.7 eV on Mn and 1 eV on Cr)", "starting_structure": "a calculated one from the Alexandria database"}, "ground_state": {"method": "r²SCAN+U", "program": "our DFT code", "energy_above_hull_meV_per_atom": 19, "magnetic_order": "ferrimagnetic", "kind_of_order_is_decided_in_this_method": false}, "notes_on_the_results": {"notes": ["Within 1.5 eV of the Fermi level the density of states, per eV and atom and averaged over about 0.1 eV, is highest (0.71) at the lower end of that range. Unaveraged, it is under 0.002, as in a gap or a very light band, from about +0.68 to +1.08 eV.", "The remaining notes are on the crystal's structure and ground state.", "The magnetic order is undecided, since the lowest states are too close to rank with confidence.", "The electrons with a U may settle in several states, and this is the lowest that a search found in this cell.", "The ground state's Fermi level lies about 0.7 eV below a gap of about 0.4 eV, with 1 hole between them for every 12 atoms.", "The crystal comes out as a metal with its U, which suits insulators: a U favours moments, and an order of charges or orbitals that would open a gap can be missed."]}, "run_times": {"this_property": ["Our DFT code, r²SCAN+U single point with density of states (12 atoms, 384 k-points, 2,475-point k-mesh for the density of states, spin-polarised): 44 s on 16 vCPUs (AMD EPYC)."]}}